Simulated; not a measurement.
{"property": "core-level binding energies and their shifts (XPS)", "surface": "bare Cu(111)", "species": "SiH4 (silane), adsorbed whole. Its Si is bonded to 2 Cu of the surface; 2 of its H are each bonded to 1 Cu of the surface.", "structure_from": "r²SCAN+rVV10 in our DFT code relaxed it, after a search with a learned potential. It's the lowest structure found in which the adsorbate stays whole, and its reactions, which may lead lower, weren't searched for. In that functional it lies at -0.60 eV from the clean slab and the free adsorbate.", "series": ["Core levels after adsorption of the hydrides of Si, P, S and Cl on bare Cu(111), changing the element", "Core levels after adsorption of the chlorosilanes on bare Cu(111), changing the number of Cl", "Core levels after adsorption of the methylsilanes on bare Cu(111), changing the number of methyl groups", "Core levels after adsorption of the dimethylaminosilanes on bare Cu(111), changing the number of amino groups", "Core levels after adsorption of the silanes on bare Cu(111), changing the number of Si", "Core levels after adsorption of the compounds SiX4 on bare Cu(111), changing the ligands", "Core levels after adsorption of the compounds MH4 on bare Cu(111), changing the central atom M", "Core levels after adsorption of SiH4 on the close-packed faces of bare metals, changing the metal", "Core levels after adsorption of SiH4 on bare Cu, changing the face", "Core levels after adsorption of SiH4 on the metals, nitrides and oxides that meet in selective deposition, changing the surface"], "slab": "The slab was cut from the bulk crystal, with 4 atomic layers. The lowest 2 are held at the bulk's places. Here its cell has 64 Cu, Si and 4 H in all, on 0.88 nm², which makes 1.14 of the added species per nm².", "definition": "A binding energy is the energy that takes one electron out of that atom's core shell, with the other electrons relaxed and the nuclei held, as in the main line of an X-ray photoelectron spectrum (XPS). It counts from the Fermi level. For a shift from a gas, the clean face's work function is added. A shift is this line less the other, so that a positive one is a higher binding energy. Its initial-state part is the change in the depth of the shell's Kohn–Sham level without a hole, and its final-state part is the rest, which is negative where the hole is better screened. Satellites, multiplets and vibrations are left out.", "method": "Plane-wave PAW DFT in VASP 6.6.1, in r²SCAN, RPBE and PBEsol, all on that one structure, with a cutoff of 450 eV, real-space projectors, Gaussian smearing of 0.15 eV, a shifted 4×4 mesh, and the Coulomb kernel cut off across the vacuum. The PAW files are Cu, Si_GW and H. Each energy is the difference of two self-consistent total energies, with and without the hole (ΔSCF). The hole is spherical and has no spin, and the rest of the core is frozen. The runs have no spin. The electron goes to the Fermi level. Our own classical correction, for a charge and its mirror image with the calculated dipole, takes out the repulsion of the hole's periodic images. Charges are Bader's, from critic2, and count the hole's own. They're only a rough guide to a shift, since a hole makes its atom's basin swell, and the border between two atoms of one element moves easily. So a species' gain of Bader electrons overstates what the hole draws from the slab, most of all where its atom is bonded to the surface. A bond here is a distance within about 0.4 Å of the sum of two covalent radii.", "scale": "The calculation gives only differences, so each functional is made to match one measured line of each element, which no shift depends on: Si 2p3/2 at 107.1 eV in SiH4 gas (our estimate from the 107.3 eV that Ozaki et al., 2016 give for Si 2p, which we take for the doublet's centre); Cu 2p3/2 at 932.7 eV from the Fermi level in copper (as given by the X-Ray Data Booklet).", "known_errors": "Our lab check was on faces of metals, clean and with atoms or small molecules. r²SCAN missed 19 measured shifts of the substrate's own top atoms by 0.07 eV on average, or 20% of their mean size (RPBE by 0.06 eV and PBEsol by 0.06 eV), and by 0.1 at most, and had the right sign in 15 of the 15 of 0.2 eV or more. It missed 34 binding energies by 0.20 eV on average, or 0.05% (RPBE by 0.26 eV and PBEsol by 0.27 eV), and by 0.7 at most. In a change of those from one species or surface to another it missed by 0.29 eV, or 23% of the changes' mean size. That met our own marks. It had no case like this one, with such a species on this sort of substrate, so these values' errors may be larger. On the molecules by which we chose the PAW files, r²SCAN's shifts differed on average from those of all-electron PySCF, whose whole core relaxes, by 0.18 eV for Si (7%; 6 molecules; 0.11 eV in the final-state part alone) and 0.09 eV for Cu (16%; 3 molecules; 0.10 eV in the final-state part alone). In tests on Al, Cu or Ru, a line moved by 0.02 eV on average and 0.07 at most with the holes twice as far apart, at the same coverage (6 holes, in PBEsol); by 0.01 eV on average and 0.02 at most with a finer k-mesh (6 holes, in PBEsol); by 0.04 eV on average and 0.14 at most with a cutoff of 600 eV and exact projectors (6 holes, in r²SCAN). At the top of a tall species the holes' distance moved one by 0.11 eV. No thicker slab of a metal was tested. No shift of a surface species from a free molecule was checked against measurements, and such a one also has the error of the face's vacuum level. The lines are for this coverage, and include the field of the species in the other cells. In three PBEsol tests outside metals, a quarter of the coverage moved a line by 0.14 to 0.37 eV, or 14 to 27% of the species' change to the vacuum level. A line also depends on its structure: bonds 0.02 Å shorter moved one molecule's Hf 4f by 0.22 eV.", "substrate": {"about": "Its own lines are of a hole in a supercell of 64 atoms of the bulk crystal, at the slab's calculated lattice. The scales' crystals have lattices of their own, so even a pure metal's line can differ a little from the one that sets its scale.", "binding_energy_eV": {"Cu 2p3/2": {"r²SCAN": 932.8, "RPBE": 932.81, "PBEsol": 932.81}}, "clean_face's_work_function_eV": {"r²SCAN": 4.85, "RPBE": 4.61, "PBEsol": 4.92}, "work_function_with_the_species_in_r²SCAN_eV": 4.59}, "lines": [{"line": "Si 2p3/2", "atom": "Si1", "which_is": "Si in SiH4, bonded to 4 H, and to 2 Cu of the surface", "atoms_like_it_with_itself": 1, "bond_lengths_ang": {"H": [1.49, 1.49, 1.68, 1.68], "surface Cu": [2.36, 2.36]}, "height_over_the_clean_face's_outermost_heavy_atom_ang": 2.1, "binding_energy_eV": {"r²SCAN": 100.1, "RPBE": 100.13, "PBEsol": 100.12}, "shifts": [{"from": "free SiH4's Si bonded to 4 H", "eV": {"r²SCAN": -2.14, "RPBE": -2.36, "PBEsol": -2.06}, "initial-state_part_in_r²SCAN_eV": 1.38, "final-state_part_in_r²SCAN_eV": -3.52}], "in_r²SCAN": {"bader_charge_without_and_with_the_hole_e": [2.16, 1.0], "species'_gain_of_bader_electrons_with_the_hole": 0.97, "correction_for_the_hole's_images_already_included_eV": -0.01}}, {"line": "Cu 2p3/2", "atom": "Cu2", "which_is": "surface Cu bonded to H and 9 Cu, and to Si of the species", "atoms_like_it_with_itself": 2, "bond_lengths_ang": {"H": [1.61], "Cu": "2.51 to 2.57", "species Si": [2.36]}, "height_over_the_clean_face's_outermost_heavy_atom_ang": 0.1, "binding_energy_eV": {"r²SCAN": 933.34, "RPBE": 933.33, "PBEsol": 933.35}, "shifts": [{"from": "the substrate's own line", "eV": {"r²SCAN": 0.53, "RPBE": 0.52, "PBEsol": 0.54}, "initial-state_part_in_r²SCAN_eV": 0.76, "final-state_part_in_r²SCAN_eV": -0.23}], "in_r²SCAN": {"bader_charge_without_and_with_the_hole_e": [-0.01, 0.5], "correction_for_the_hole's_images_already_included_eV": 0.0}}], "agreement_of_the_functionals": {"shifts_whose_sign_they_agree_on": 2, "shifts_whose_sign_they_disagree_on": 0, "their_mean_span": "0.16 eV, or 12% of the shifts' mean size"}, "clean_face's_top_atoms'_binding_energies_in_r²SCAN_eV": ["Cu bonded to 9 Cu, 0.0 Å deep: 932.48", "Cu bonded to 12 Cu, 2.0 Å deep: 932.77"], "structure": {"about": "In Å, with z along the outward normal. The atoms with lines are numbered, and the rest of the species and the slab's nearest atoms follow.", "cell_ang": [[10.07, 0.0, 0.0], [-5.035, 8.721, 0.0], [0.0, 0.0, 20.0]], "atoms": ["Si1 0.00 0.00 0.00", "Cu2 -0.62 1.14 -1.98", "H -0.78 1.43 -0.40", "H 0.80 -1.42 -0.41", "H -1.07 -0.60 0.84", "H 1.04 0.58 0.89", "Cu 0.67 -1.09 -1.98", "Cu -1.87 3.31 -2.07", "Cu -1.84 1.82 -4.08", "Cu 0.67 3.32 -2.08", "Cu -3.15 1.11 -2.08", "Cu -0.58 -0.34 -4.06", "Cu 0.66 1.83 -4.09", "Cu 1.94 1.13 -2.09", "Cu -1.90 -1.09 -2.09", "Cu -3.12 5.46 -2.07", "Cu -0.62 -3.27 -2.09", "Cu 3.20 -1.07 -2.08", "Cu -0.59 4.01 -4.10", "Cu -3.10 -0.35 -4.10"]}, "run_times": ["the ground state of a slab in VASP, in PBEsol and then RPBE and then r²SCAN (69 atoms): 2,406 s on 16 vCPUs (AMD EPYC).", "a core hole of a slab in VASP, in PBEsol and then RPBE and then r²SCAN, 2 runs (69 atoms): 1,408 to 1,429 s each on 16 vCPUs (AMD EPYC)."]}